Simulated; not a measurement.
{"formula": "Mg3Au4Ge", "space_group": "R-3m", "property": "plasma frequency and Fermi velocity", "method": {"name": "r²SCAN", "program": "The DFT code and BoltzTraP2 26.3.1", "known_error": "In our tests on 28 metals, its plasma frequencies missed the measured ones by 13% in the median and were mostly too high, most of all in the magnets Fe and FeSn, at 1.7 and 2.6 times the measured."}, "notes": ["BoltzTraP2 interpolated the bands from 396 irreducible k-points. The sums over the Fermi surface are at 300 K, without spin–orbit coupling. The plasma frequency is Drude's, unscreened. All electrons are taken to have one mean free path λ, which isn't calculated. Correlations that make electrons heavier are left out."], "values": {"plasma_frequency_eV": 6.38, "rms_fermi_velocity_1e5_m_per_s": 9.94, "resistivity_times_mean_free_path_1e-16_ohm_m2": 12.5, "lowest_plasma_frequency_eV": 5.91, "highest_plasma_frequency_eV": 6.6, "resistivity_times_mean_free_path_along_best_axis_1e-16_ohm_m2": 11.7, "resistivity_times_mean_free_path_along_worst_axis_1e-16_ohm_m2": 14.6}, "structure": {"cell": {"a": 4.611, "c": 22.996}, "sites": [["Mg", "3a", 0, 0, 0], ["Mg", "6c", 0, 0, 0.2496], ["Au", "6c", 0, 0, 0.122], ["Au", "6c", 0, 0, 0.3716], ["Ge", "3b", 0, 0, 0.5]], "relaxed_in": "r²SCAN", "starting_structure": "a calculated one from the Alexandria database"}, "ground_state": {"method": "r²SCAN", "program": "dft", "energy_above_hull_meV_per_atom": 85, "magnetic_order": "none"}, "notes_on_the_results": {"notes": ["The plasma frequency is 6.60 eV in the ab plane and 5.91 along c, with a root mean square of 6.38. On their own k-mesh, these sums have 0.28 states per eV and atom at the Fermi level.", "The resistivity times λ is 11.7 × 10⁻¹⁶ Ω m² in the ab plane and 14.6 along c, with a harmonic mean of 12.5."]}, "run_times": {"this_property": ["r²SCAN single point with band energies, 2 runs (8 atoms, 392 k-points): 15 s (bands at 58 k-points) and 17 s (bands at 144 k-points) on 4 vCPUs (AMD EPYC).", "r²SCAN single point with band energies, 3 runs (8 atoms, 392 k-points): from 12 s to 13 s (both of those: bands at 320 k-points) on 16 vCPUs (AMD EPYC), summing to 37 s.", "BoltzTraP2, band interpolation and Boltzmann transport, 3 runs (8 atoms, 4 bands): from 11 s (396 irreducible k-points) to 12 s (144 irreducible k-points) on 4 vCPUs (Intel Xeon), summing to 35 s.", "Together these used 14 vCPU-minutes."]}}